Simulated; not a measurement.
{"formula": "Mn2V2O7", "space_group": "C2/m", "property": "dielectric response", "method": {"name": "PBEsol+U (U = 3.9 eV on Mn and 2.4 eV on V) perturbation theory, at 0 K, in its magnetic order", "program": "dft", "known_error": "In our tests of PBEsol on magnetic insulators, nearly all with a U, the electronic permittivity was typically 17% above the measured one (17 crystals, whose mean errors ran from 5 to 40%), and the static one typically 15% off, mostly too high, and at worst by about 43% (19, many measured at room temperature)."}, "notes": ["The indices and the reflectance, at normal incidence, hold well below the gap and above the vibrations, and the polarisability is by Clausius and Mossotti's relation. A single permittivity is a mean over directions, and the single index and the reflectance follow from the mean electronic permittivity. The principal indices are listed lowest first, and the birefringence is their spread.", "Tensors have x along a and y in the plane of a and b, and a Born tensor is that of the atom at its site's listed position, with a row for each direction of the field. An element's sites are numbered in the structure's order.", "The listed frequencies are harmonic, at Γ and transverse, with each degenerate set given once. Stability away from Γ wasn't calculated.", "The remaining notes are on the crystal's structure and ground state.", "In our tests on oxides of divalent Mn or Ni, the gap in r²SCAN with a U was mostly too narrow, by up to 1.8 eV.", "r²SCAN+U can choose the wrong magnetic order, or give one to a crystal that really has none."], "caution": "Some of these results are doubtful; see the notes after them.", "values": {"static_permittivity": null, "electronic_permittivity": 5.95, "ionic_permittivity": null, "refractive_index": 2.44, "principal_refractive_indices": [2.394, 2.4, 2.521], "birefringence": 0.127, "reflectance_below_the_gap": 0.175, "electronic_polarisability_Å3_per_formula_unit": 20.8, "static_permittivity_tensor": null, "electronic_permittivity_tensor": [[6.1, 0, -0.3], [0, 5.73, 0], [-0.3, 0, 6.01]], "born_charges_e": [{"site": "Mn", "mean": 2.72, "tensor": [[2.45, 0, 0.07], [0, 2.75, 0], [-0.11, 0, 2.96]]}, {"site": "V", "mean": 5.11, "tensor": [[6.76, 0, -0.34], [0, 4.16, 0], [-0.55, 0, 4.42]]}, {"site": "O1", "mean": -3.06, "tensor": [[-7.41, 0, 1.95], [0, -0.53, 0], [2.4, 0, -1.23]]}, {"site": "O2", "mean": -2.27, "tensor": [[-2.51, 0, -1.32], [0, -1.09, 0], [-0.89, 0, -3.21]]}, {"site": "O3", "mean": -2.02, "tensor": [[-1.5, -0.15, 0.31], [-0.09, -2.78, 1.5], [0.17, 1.56, -1.78]]}], "infrared_active_frequencies_cm-1": [11, 119, 168, 173, 195, 270, 274, 309, 344, 391, 444, 627, 754, 758, 865], "permittivity_that_each_adds": null, "other_optical_frequencies_cm-1": [113, 143, 165, 182, 257, 267, 272, 319, 327, 364, 372, 469, 758, 819, 834], "highest_polar_longitudinal_frequency_cm-1": 954}, "structure": {"cell": {"a": 6.584, "b": 8.742, "c": 4.983, "beta": 102.82}, "sites": [["Mn", "4g", 0, 0.311, 0], ["V", "4i", 0.2394, 0, 0.4013], ["O", "2c", 0, 0, 0.5], ["O", "4i", 0.4134, 0, 0.7189], ["O", "8j", 0.2324, 0.1624, 0.21]], "relaxed_in": "r²SCAN+U (U = 1.7 eV on Mn and 1 eV on V)", "starting_structure": "a measured one from the Crystallography Open Database"}, "ground_state": {"method": "r²SCAN+U", "program": "dft", "energy_above_hull_meV_per_atom": 0, "magnetic_order": "ferromagnetic"}, "notes_on_the_results": {"notes": ["Perturbation theory here doesn't take r²SCAN+U with spin, so the crystal was relaxed again in PBEsol+U, with a U of 3.9 eV on Mn and 2.4 eV on V. These results are for that crystal, and the structure that is given is the one from which it began. The new cell is 0.1% larger, and its gap on the k-mesh is 1.27 eV.", "The static permittivity is too unsure to count as a result. A polar vibration, at 11 cm⁻¹, is too near zero to tell whether the crystal would distort, since for such a vibration a real frequency under 33 cm⁻¹ can't be told from an imaginary one. As calculated, the static permittivity would be 12.2 along b, and from 13.5 to 2997 in the plane of a and c, with a mean of 1008. The polar vibrations' mean frequency, weighted by what each adds and taken over inverse squares, is only roughly 11 cm⁻¹.", "The lowest optical vibration's kinetic energy is 70% O and 28% V, and the highest one's 99% O.", "With so narrow a gap the electronic permittivity can be far off.", "The structure's symmetry forbids piezoelectricity."]}, "run_times": {"this_property": ["PBEsol+U single point, 2 runs (11 atoms, spin-polarised): 6 s (80 k-points) and 17 s (288 k-points) on 4 vCPUs (AMD EPYC).", "PBEsol+U relaxation (11 atoms, 80 k-points, spin-polarised, 8 steps): 38 s on 16 vCPUs (Intel Xeon).", "PBEsol+U single point with band energies, 2 runs (11 atoms, 288 k-points, spin-polarised): 8 s (bands at 37 k-points) and 27 s (bands at 145 k-points) on 16 vCPUs.", "PBEsol+U DFPT Γ-point phonons, permittivity and Born charges with their ground state (11 atoms, 160 k-points, 640-point k-mesh for the field's response in a reduced basis, spin-polarised): 4.9 min on 16 vCPUs (AMD EPYC).", "Together these used 99 vCPU-minutes."]}}